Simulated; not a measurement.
{"material": "ZnO with Mg on 16.7% of the cation sites, as a (0001) film at -2% biaxial strain", "series": ["ZnO with 8 Mg on cation sites, in a cell of 48 formula units, as a film: the strain changes", "ZnO with n Mg on cation sites, in a cell of 48 formula units, as a film at -2% strain: the number n changes"], "method": "Plane-wave PAW DFT in our DFT code, with static nuclei, in a neutral periodic cell of 48 formula units, Zn40Mg8O48. Structures were searched with the learned potential PET-MAD, which also proposed the steps, and relaxed on r²SCAN+rVV10's forces at the k-point (¼, ¼, ¼). Values in r²SCAN, PBEsol and LDA are each relaxed again in that functional, on its own lattice, and HSE06's are single points on the r²SCAN+rVV10 structures. Energies, gaps and charges are taken on four k-points that include Γ, after a search for lower electronic states, which also tries spin in the main method, and in the others if the gap is narrow. A gap is between the last filled and the first empty level there, a defect's included. The smooth cutoff is centred at 570 eV, or 510 eV in HSE06. The film is a bulk cell with no surfaces, whose plane is held at this strain from the same composition's stress-free wurtzite phase (positive is tensile). Its height is free. The cations are in one fixed quasi-random arrangement. Coordinations are Hoppe's effective ones, with their weighted bond lengths. The layered structure is the wurtzite's own cell, relaxed with each column's mean buckling held at zero, so it needn't be a minimum. Two cells' levels are lined up by the mean electrostatic potential at their O atoms. There is no vibrational, surface or interface energy.", "known_errors": ["The checks against measurements give mean differences, for r²SCAN+rVV10 unless another method is named. Our marks were set beforehand. A value's is in brackets, and changes between compositions or stresses have to be within 50% of their size, with 80% going the right way.", "The lattice constant a, against AlScN and GaScN films: 0.8% off on 13 values (mark 1%); the changes are 31% off; 9 of 9 go the right way. This met our marks.", "The ratio c/a, against AlScN, AlBN, GaScN and ZnMgO films: 0.9% off on 20 values (mark 1.5%); the changes are 33% off; 12 of 12 go the right way. This met our marks.", "The HSE06 gap, against AlScN, AlBN, AlYN and ZnMgO films: 12% off on 13 values (mark 10%); the changes are 39% off; 7 of 8 go the right way. This missed our marks.", "The dopant's share past which rock salt is lower than wurtzite, against where it first appears in films: 33% off on 4 values (mark 25%). This missed our marks. It's 49% against 35 to 40% in AlScN, 37% against 58% in ZnMgO, and 19% against 30% in AlCrN.", "Other dopants weren't checked, nor the effects of vacancies or strain.", "VASP's r²SCAN+rVV10 differs by 1% on 7 energies (of 339 meV per formula unit on average).", "In undoped crystals, on 33 energies (of 350 meV per formula unit on average), the differences from the RPA are 3% for r²SCAN+rVV10, 5% for r²SCAN, 9% for PBEsol, 6% for LDA and 4% for HSE06.", "A doped cell's stress-free phases are searched twice, the second time harder. So a lower form may remain.", "Another quasi-random arrangement of the dopants changed 36 energies between phases by 5% on average, and 27 meV per formula unit at most."], "energy_over_the_wurtzite_phase_meV_per_formula_unit": {"layered hexagonal (held flat)": {"r²SCAN+rVV10": 343.1, "r²SCAN": 333.9, "PBEsol": 318.0, "LDA": 346.1, "HSE06": 363.0, "methods_agree_on_the_sign": "yes"}}, "lowest_of_these": {"r²SCAN+rVV10": "wurtzite", "r²SCAN": "wurtzite", "PBEsol": "wurtzite", "LDA": "wurtzite", "HSE06": "wurtzite"}, "changes": {"from": "ZnO with Mg on 16.7% of the cation sites, as a (0001) film at 0% biaxial strain", "the layered hexagonal (held flat) phase's energy over the wurtzite phase's, in meV per formula unit": {"r²SCAN+rVV10": 117.5, "r²SCAN": 108.3, "PBEsol": 96.6, "LDA": 106.9, "HSE06": 102.4, "methods_agree_on_the_sign": "yes"}, "the wurtzite phase's gap, in eV": {"r²SCAN+rVV10": -0.02, "r²SCAN": -0.03, "PBEsol": -0.03, "LDA": -0.03, "HSE06": -0.02, "methods_agree_on_the_sign": "too close to tell"}, "the wurtzite phase's last filled and first empty levels, in eV": {"HSE06": [0.08, 0.07]}}, "phases": {"wurtzite": {"search": "PET-MAD relaxed 17 starts, of which 17 kept this phase, and r²SCAN+rVV10 refined 1.", "r²SCAN+rVV10": {"a_A": 3.167, "c_A": 5.286, "c_over_a": 1.669, "mean_u": 0.3707, "least_and_most_buckling_of_a_column_A": [0.68, 0.69], "volume_per_cation_site_A3": 22.96, "by_element": {"Zn": {"coordination": 4.0, "bond_A": 1.956, "bader_charge_e": 1.28}, "Mg": {"coordination": 4.0, "bond_A": 1.944, "bader_charge_e": 1.73}, "O": {"coordination": 4.0, "bond_A": 1.954, "bader_charge_e": -1.36}}, "mean_stress_in_the_plane_GPa": -4.5}, "r²SCAN": {"a_A": 3.176, "c_A": 5.298}, "PBEsol": {"a_A": 3.172, "c_A": 5.302}, "LDA": {"a_A": 3.131, "c_A": 5.243}, "gap_eV": {"r²SCAN+rVV10": 1.6, "r²SCAN": 1.64, "PBEsol": 1.08, "LDA": 1.18, "HSE06": 2.94}}, "layered hexagonal (held flat)": {"r²SCAN+rVV10": {"a_A": 3.167, "c_A": 5.126, "c_over_a": 1.618, "mean_u": 0.5, "least_and_most_buckling_of_a_column_A": [0.0, 0.0], "volume_per_cation_site_A3": 22.26, "by_element": {"Zn": {"coordination": 3.2, "bond_A": 1.861, "bader_charge_e": 1.28}, "Mg": {"coordination": 4.2, "bond_A": 1.926, "bader_charge_e": 1.74}, "O": {"coordination": 3.3, "bond_A": 1.869, "bader_charge_e": -1.35}}, "mean_stress_in_the_plane_GPa": -22.0}, "r²SCAN": {"a_A": 3.176, "c_A": 5.208}, "PBEsol": {"a_A": 3.172, "c_A": 5.279}, "LDA": {"a_A": 3.131, "c_A": 5.194}, "gap_eV": {"r²SCAN+rVV10": 1.68, "r²SCAN": 1.69, "PBEsol": 1.13, "LDA": 1.2, "HSE06": 3.05}, "last_filled_and_first_empty_levels'_shifts_from_the_wurtzite_phase_eV": {"HSE06": [0.11, 0.22]}}}, "r²SCAN+rVV10_structure_of_the_wurtzite_phase": {"cell_A": [[9.501, 0.0, 0.0], [0.0, 10.971, 0.0], [0.0, 0.0, 10.572]], "fractional_positions": {"Zn": "0.0002 0.9997 0.9990; 0.1668 0.2500 0.9997; 0.9997 0.1664 0.2495; 0.1669 0.4168 0.2501; 0.9994 0.9995 0.4995; 0.1664 0.2503 0.4993; 0.0003 0.1674 0.7497; 0.1688 0.4172 0.7494; 0.0010 0.5001 0.0005; 0.1666 0.7500 0.0004; 0.0000 0.6673 0.2491; 0.1654 0.9169 0.2502; 0.9989 0.4989 0.4997; 0.1661 0.7502 0.4999; 0.9999 0.6671 0.7493; 0.1666 0.9170 0.7495; 0.3330 0.9999 0.0006; 0.5004 0.2510 0.0002; 0.3334 0.1675 0.2505; 0.5010 0.4164 0.2511; 0.5003 0.2499 0.4998; 0.3339 0.1651 0.7498; 0.3341 0.4997 0.0023; 0.4983 0.7505 0.0013; 0.5011 0.9166 0.2504; 0.5004 0.7496 0.5006; 0.4992 0.9161 0.7506; 0.8329 0.2497 0.9997; 0.6672 0.1651 0.2501; 0.6668 0.9991 0.5006; 0.8331 0.2504 0.5005; 0.6665 0.1669 0.7500; 0.8339 0.4177 0.7509; 0.6654 0.4998 0.0019; 0.8343 0.7502 0.9998; 0.8333 0.9169 0.2496; 0.6682 0.5001 0.5010; 0.8324 0.7492 0.4999; 0.6670 0.6670 0.7507; 0.8341 0.9166 0.7504", "Mg": "0.3334 0.9999 0.4986; 0.4997 0.4161 0.7492; 0.3323 0.6683 0.2499; 0.3327 0.5003 0.5000; 0.3323 0.6664 0.7498; 0.6664 0.9999 0.9985; 0.8333 0.4156 0.2484; 0.6665 0.6675 0.2483", "O": "0.9997 0.0002 0.1844; 0.1667 0.2502 0.1850; 0.9996 0.1665 0.4349; 0.1672 0.4171 0.4356; 0.9999 0.0005 0.6849; 0.1674 0.2500 0.6850; 0.0000 0.1667 0.9349; 0.1674 0.4169 0.9352; 0.9993 0.4996 0.1858; 0.1668 0.7503 0.1855; 0.9996 0.6662 0.4350; 0.1671 0.9171 0.4355; 0.0007 0.4999 0.6852; 0.1672 0.7499 0.6855; 0.0002 0.6665 0.9347; 0.1669 0.9166 0.9348; 0.3333 0.0002 0.1862; 0.5006 0.2501 0.1856; 0.3333 0.1660 0.4357; 0.4995 0.4174 0.4370; 0.3334 0.9994 0.6833; 0.5000 0.2503 0.6855; 0.3337 0.1666 0.9353; 0.4999 0.4170 0.9341; 0.3340 0.5015 0.1875; 0.4994 0.7494 0.1867; 0.3330 0.6660 0.4350; 0.4994 0.9167 0.4359; 0.3353 0.5010 0.6848; 0.4990 0.7491 0.6863; 0.3329 0.6662 0.9349; 0.5002 0.9170 0.9359; 0.6667 0.9995 0.1832; 0.8331 0.2500 0.1852; 0.6668 0.1660 0.4354; 0.8330 0.4162 0.4333; 0.6666 0.9997 0.6860; 0.8333 0.2507 0.6856; 0.6663 0.1660 0.9355; 0.8332 0.4171 0.9364; 0.6678 0.5006 0.1871; 0.8327 0.7499 0.1853; 0.6664 0.6663 0.4334; 0.8330 0.9162 0.4348; 0.6662 0.4998 0.6864; 0.8331 0.7501 0.6850; 0.6661 0.6670 0.9365; 0.8326 0.9170 0.9355"}}, "run_times": ["one phase's search with PET-MAD, and its r²SCAN+rVV10 relaxations in our DFT code (96 atoms): 92 s on 4 vCPUs (AMD EPYC).", "one phase's search with PET-MAD, and its r²SCAN+rVV10 relaxations in our DFT code (96 atoms): 80 s on 8 vCPUs (AMD EPYC).", "one phase's r²SCAN+rVV10 relaxations in our DFT code as a clamped film, with starts and steps from PET-MAD (96 atoms): 82 s on 8 vCPUs (AMD EPYC).", "one route's r²SCAN+rVV10 relaxations and elastic bands in our DFT code, with starts and steps from PET-MAD (96 atoms): 5,905 s on 8 vCPUs (Intel Xeon).", "r²SCAN+rVV10 single points in our DFT code, with a search for lower electronic states and Bader charges (96 atoms): 597 s on 8 vCPUs (Intel Xeon).", "the phases, bands and saddle relaxed again in r²SCAN, in our DFT code, with steps from PET-MAD (96 atoms): 512 s on 8 vCPUs (AMD EPYC).", "r²SCAN single points in our DFT code, with a search for lower electronic states (96 atoms): 281 s on 8 vCPUs (Intel Xeon).", "the phases, bands and saddle relaxed again in PBEsol, in our DFT code, with steps from PET-MAD (96 atoms): 709 s on 8 vCPUs (Intel Xeon).", "PBEsol single points in our DFT code, with a search for lower electronic states (96 atoms): 202 s on 8 vCPUs (Intel Xeon).", "the phases, bands and saddle relaxed again in LDA, in our DFT code, with steps from PET-MAD (96 atoms): 622 s on 8 vCPUs (Intel Xeon).", "LDA single points in our DFT code, with a search for lower electronic states (96 atoms): 100 s on 8 vCPUs (Intel Xeon).", "HSE06 single points in our DFT code, with a search for lower electronic states (96 atoms): 1,580 s on 16 vCPUs (Intel Xeon)."]}